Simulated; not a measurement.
{"formula": "CaPbSe2", "space_group": "P4/mmm", "property": "orbital make-up of the electronic states", "method": {"name": "r²SCAN+rVV10, with Löwdin's projections of the states", "program": "our DFT code", "known_error": "In our tests on 61 crystals, our DFT code and VASP agreed within 0.05 eV on a centre and 1 point on a share nine times in ten, but another choice of orbitals often changes a share by 10 to 60% of itself, and typically moves a centre by 0.1 eV, or by 0.3 for an early metal's d and 0.7 for a metal's p."}, "notes": ["Our DFT code projects the states on free atoms' orbitals, made orthogonal by Löwdin's method, and our own script averages over energy, so counts and shares are approximate.", "A shell's centre is the mean energy of the middle 80% of its filled states, over all its element's atoms, and its marks are the means around their 10% and 90% points. Its count includes its share of the bonds, so a formally empty shell has one too.", "Energies are from the valence-band top, and states are counted down to −17 eV. A shell may have gaps between its marks, so its centre is a mean and needn't be a level. Weight in a distant band can pull a mark far out, and the centre too.", "The shares of the highest filled and the lowest empty state are means over any states that are degenerate with them. Those within 0.3 eV can differ, since a flatter band nearby can outweigh that state.", "The rest of the states lies in shells that aren't named, such as most elements' outer s, or in no orbital, as between the atoms. Most metals' empty p shells aren't projected on, so their neighbours' counts and shares take in part of that weight.", "The empty d shell of Ca is projected on for the shares, and not for the counts.", "The d shell of Ca is wide enough to take in part of the neighbours' states, so its weight in the filled states can be too high.", "These states are calculated without spin–orbit coupling, which would split Pb 6p and Se 4p, and could mix or swap the make-up of the band edges.", "The remaining notes are on the crystal's structure and ground state.", "The ground state's two gaps alone don't show whether spin–orbit coupling has inverted the bands.", "Without spin–orbit coupling, the gap in r²SCAN+rVV10 of a compound of Pb, Bi or Po can be far wider than the real one, as it is in PbTe and Bi₂Te₃.", "With spin–orbit coupling a gap in r²SCAN+rVV10 is usually too narrow, unless the bands are inverted, so it needn't be nearer the real one than the gap without."], "structure": {"cell": {"a": 4.275, "c": 6.04}, "sites": [["Ca", "1a", 0, 0, 0], ["Pb", "1d", 0.5, 0.5, 0.5], ["Se", "1b", 0, 0, 0.5], ["Se", "1c", 0.5, 0.5, 0]], "relaxed_in": "r²SCAN+rVV10", "starting_structure": "a calculated one from the Materials Project"}, "values": {"filled_shells": {"Pb 6s": {"electrons_per_atom": 1.9, "centre_eV": -7.49, "lower_mark_eV": -10.1, "upper_mark_eV": -1.4}, "Pb 6p": {"electrons_per_atom": 1.7, "centre_eV": null, "lower_mark_eV": null, "upper_mark_eV": -1.7}, "Se 4p": {"electrons_per_atom": 5.0, "centre_eV": -2.61, "lower_mark_eV": -4.4, "upper_mark_eV": -1.4}}, "shares_within_0.3_eV_of_the_valence_band_top_percent": {"Se 4p": 49, "Pb 6s": 29, "Ca 3d": 11, "Pb 6p": 9, "the rest": 2}, "shares_within_0.3_eV_of_the_conduction_band_bottom_percent": {"Pb 6p": 74, "Se 4p": 5, "Pb 6s": 1, "the rest": 19}, "shares_of_the_highest_filled_state_percent": {"Se 4p": 53, "Pb 6s": 33, "Ca 3d": 13, "the rest": 1}, "shares_of_the_lowest_empty_state_percent": {"Pb 6p": 79, "the rest": 21}}, "ground_state": {"method": "r²SCAN+rVV10", "program": "our DFT code", "energy_above_hull_meV_per_atom": 16, "magnetic_order": "none"}, "notes_on_the_results": {"notes": ["Part of Pb 6p lies far down, among the s bands, which pull its lower mark down to −12.8 eV, and can pull its centre too, which comes out at −4.34 eV, so neither is given as a value."]}, "run_times": {"this_property": ["Our DFT code, r²SCAN+rVV10 single point with density of states, 2 runs (4 atoms, 144 k-points, 1,521-point k-mesh for the density of states): 21 s each on 4 vCPUs (Intel Xeon).", "Of these, the runs added for the analysis of the shells (methods run: r²SCAN+rVV10) used 84 vCPU-seconds.", "Of these, the runs added for the analysis of the band edges (methods run: r²SCAN+rVV10) used 84 vCPU-seconds.", "A calculation may also rest on runs that weren't added for it."]}}